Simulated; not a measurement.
{"formula": "Sr4AlSn8", "space_group": "Pmm2", "property": "electric field gradients and quadrupole couplings", "method": {"name": "r²SCAN", "program": "dft", "known_error": "In our tests on 74 crystals, 83 quadrupole couplings of various elements lay typically 10% from the measured ones, and within 25% four times in five, though small ones can be far off."}, "notes": ["The gradients are for atoms at rest. Vzz is the tensor's principal value of largest size. A coupling is the size of eQVzz/h, for the isotope's tabulated quadrupole moment Q (Stone, IAEA, INDC(NDS)-0833, 2021). A site's number counts its element's sites in the structure's order.", "Spin–orbit coupling is left out, which can move the gradients at and beside Sn. In our tests it moved some heavy elements' by next to nothing, and Bi's in Bi₂Se₃ by over half."], "caution": "Some of these results are doubtful; see the notes after them.", "values": {"sites": {"Sr1": {"Vzz_1e21_V_per_m2": -1.75, "asymmetry": 0.21, "isotope": "87Sr", "quadrupole_coupling_size_MHz": 12.9, "highest_NQR_line_MHz": 2.15}, "Sr2": {"Vzz_1e21_V_per_m2": -1.04, "asymmetry": 0.82, "isotope": "87Sr", "quadrupole_coupling_size_MHz": 7.7, "highest_NQR_line_MHz": 1.21}, "Sr3": {"Vzz_1e21_V_per_m2": 0.51, "asymmetry": 0.29, "isotope": "87Sr", "quadrupole_coupling_size_MHz": 3.79, "highest_NQR_line_MHz": 0.628}, "Sr4": {"Vzz_1e21_V_per_m2": -1.92, "asymmetry": 0.53, "isotope": "87Sr", "quadrupole_coupling_size_MHz": 14.2, "highest_NQR_line_MHz": 2.31}, "Al": {"Vzz_1e21_V_per_m2": 0.33, "asymmetry": 0.21, "Vzz_axis": "along b", "isotope": "27Al", "quadrupole_coupling_size_MHz": 1.17, "highest_NQR_line_MHz": 0.347}, "Sn1": {"Vzz_1e21_V_per_m2": -14.5, "asymmetry": 0.21}, "Sn2": {"Vzz_1e21_V_per_m2": -7.45, "asymmetry": 0.19}, "Sn3": {"Vzz_1e21_V_per_m2": 2.6, "asymmetry": 0.59}, "Sn4": {"Vzz_1e21_V_per_m2": -17.9, "asymmetry": 0.37}, "Sn5": {"Vzz_1e21_V_per_m2": -14.6, "asymmetry": 0.14}, "Sn6": {"Vzz_1e21_V_per_m2": -14.8, "asymmetry": 0.67}, "Sn7": {"Vzz_1e21_V_per_m2": 2.98, "asymmetry": 0.37}, "Sn8": {"Vzz_1e21_V_per_m2": -15.1, "asymmetry": 0.16}}}, "structure": {"cell": {"a": 4.485, "b": 4.596, "c": 19.904}, "sites": [["Sr", "1a", 0, 0, 0], ["Sr", "1b", 0, 0.5, 0.497], ["Sr", "1c", 0.5, 0, 0.2128], ["Sr", "1d", 0.5, 0.5, 0.7082], ["Al", "1a", 0, 0, 0.7766], ["Sn", "1a", 0, 0, 0.3621], ["Sn", "1a", 0, 0, 0.6428], ["Sn", "1b", 0, 0.5, 0.15], ["Sn", "1b", 0, 0.5, 0.8609], ["Sn", "1c", 0.5, 0, 0.5557], ["Sn", "1c", 0.5, 0, 0.8602], ["Sn", "1d", 0.5, 0.5, 0.0615], ["Sn", "1d", 0.5, 0.5, 0.3491]], "relaxed_in": "r²SCAN", "starting_structure": "a calculated one from the Alexandria database"}, "ground_state": {"method": "r²SCAN", "program": "dft", "energy_above_hull_meV_per_atom": 123, "magnetic_order": "none"}, "notes_on_the_results": {"notes": ["At Al, a coarser mesh of k-points changes the gradient by 25%.", "By Löwdin's projections, Al's p orbital along the axis of Vzz holds 0.72 electrons, and the two across it 0.71 each on average. These counts move charge from anions to cations, so they compare only between sites with like neighbours, and to about 0.03 electron. In our tests an imbalance of under 0.2 electron followed the gradient poorly.", "At Sr1, Sr2, Sr3, Sr4, Sn1, Sn2, Sn3, Sn4, Sn5, Sn6, Sn7 and Sn8, a coarser mesh of k-points may change the gradient by up to a quarter, or by 0.04 × 10²¹ V/m² where it is small.", "Where the asymmetry is near 1, Vzz's sign and axis say little.", "The remaining notes are on the crystal's structure and ground state.", "The crystal's relaxation moved far from the starting structure."]}, "run_times": {"this_property": ["r²SCAN single point with electric field gradients, 2 runs (13 atoms): 25 s (216 k-points) and 37 s (504 k-points) on 16 vCPUs (AMD EPYC).", "r²SCAN single point (13 atoms, 216 k-points): 27 s on 16 vCPUs (AMD EPYC).", "Together these used 24 vCPU-minutes."]}}